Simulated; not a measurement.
{"property": "core-level binding energies and their shifts (XPS)", "surface": "Ir(111), with a quarter layer of O in fcc hollows (2×2)", "species": "HCl (hydrogen chloride), adsorbed whole. Its Cl is bonded to 1 Ir of the surface. It donates 1 hydrogen bond.", "structure_from": "r²SCAN+rVV10 in our DFT code relaxed it, after a search with a learned potential. It's the lowest structure found in which the adsorbate stays whole, but the search also met a lower product of a reaction. In that functional it lies at -0.63 eV from the clean slab and the free adsorbate.", "series": ["Core levels after adsorption of the hydrides of Si, P, S and Cl on Ir(111), with a quarter layer of O in fcc hollows (2×2), changing the element", "Core levels after adsorption of the hydrogen halides on Ir(111), with a quarter layer of O in fcc hollows (2×2), changing the halogen", "Core levels after adsorption of chlorinating gases on Ir(111), with a quarter layer of O in fcc hollows (2×2), changing the gas", "Core levels after adsorption of HCl on metals with adsorbed O, changing the metal, with its usual cover of O"], "slab": "The slab was cut from the bulk crystal, with 4 atomic layers. The lowest 2 are held at the bulk's places. Here its cell has 64 Ir, 4 O, Cl and H in all, on 1.02 nm², which makes 0.98 of the added species per nm².", "definition": "A binding energy is the energy that takes one electron out of that atom's core shell, with the other electrons relaxed and the nuclei held, as in the main line of an X-ray photoelectron spectrum (XPS). It counts from the Fermi level. For a shift from a gas, the clean face's work function is added. A shift is this line less the other, so that a positive one is a higher binding energy. Its initial-state part is the change in the depth of the shell's Kohn–Sham level without a hole, and its final-state part is the rest, which is negative where the hole is better screened. Satellites, multiplets and vibrations are left out.", "method": "Plane-wave PAW DFT in VASP 6.6.1, in r²SCAN, RPBE and PBEsol, all on that one structure, with a cutoff of 450 eV, real-space projectors, Gaussian smearing of 0.15 eV, a shifted 3×3 mesh, and the Coulomb kernel cut off across the vacuum. The PAW files are Ir, O, Cl_GW and H. Each energy is the difference of two self-consistent total energies, with and without the hole (ΔSCF). The hole is spherical and has no spin, and the rest of the core is frozen. The runs have no spin. The electron goes to the Fermi level. Our own classical correction, for a charge and its mirror image with the calculated dipole, takes out the repulsion of the hole's periodic images. Charges are Bader's, from critic2, and count the hole's own. They're only a rough guide to a shift, since a hole makes its atom's basin swell, and the border between two atoms of one element moves easily. So a species' gain of Bader electrons overstates what the hole draws from the slab, most of all where its atom is bonded to the surface. A bond here is a distance within about 0.4 Å of the sum of two covalent radii.", "scale": "The calculation gives only differences, so each functional is made to match one measured line of each element, which no shift depends on: Cl 2p3/2 at 207.39 eV in HCl gas (as given by Beach, 1985); Ir 4f7/2 at 60.8 eV from the Fermi level in iridium (as given by the X-Ray Data Booklet).", "known_errors": "Our lab check was on faces of metals, clean and with atoms or small molecules. r²SCAN missed 19 measured shifts of the substrate's own top atoms by 0.07 eV on average, or 20% of their mean size (RPBE by 0.06 eV and PBEsol by 0.06 eV), and by 0.1 at most, and had the right sign in 15 of the 15 of 0.2 eV or more. It missed 34 binding energies by 0.20 eV on average, or 0.05% (RPBE by 0.26 eV and PBEsol by 0.27 eV), and by 0.7 at most. In a change of those from one species or surface to another it missed by 0.29 eV, or 23% of the changes' mean size. That met our own marks. On the molecules by which we chose the PAW files, r²SCAN's shifts differed on average from those of all-electron PySCF, whose whole core relaxes, by 0.09 eV for Cl (3%; 7 molecules; 0.03 eV in the final-state part alone). No all-electron calculation has tested the frozen core of Ir. In tests on Al, Cu or Ru, a line moved by 0.02 eV on average and 0.07 at most with the holes twice as far apart, at the same coverage (6 holes, in PBEsol); by 0.01 eV on average and 0.02 at most with a finer k-mesh (6 holes, in PBEsol); by 0.04 eV on average and 0.14 at most with a cutoff of 600 eV and exact projectors (6 holes, in r²SCAN). At the top of a tall species the holes' distance moved one by 0.11 eV. No thicker slab of a metal was tested. No shift of a surface species from a free molecule was checked against measurements, and such a one also has the error of the face's vacuum level. The lines are for this coverage, and include the field of the species in the other cells. In three PBEsol tests outside metals, a quarter of the coverage moved a line by 0.14 to 0.37 eV, or 14 to 27% of the species' change to the vacuum level. A line also depends on its structure: bonds 0.02 Å shorter moved one molecule's Hf 4f by 0.22 eV.", "substrate": {"about": "Its own lines are of a hole in a supercell of 64 atoms of the bulk crystal, at the slab's calculated lattice. The scales' crystals have lattices of their own, so even a pure metal's line can differ a little from the one that sets its scale.", "binding_energy_eV": {"Ir 4f7/2": {"r²SCAN": 60.81, "RPBE": 60.81, "PBEsol": 60.81}}, "clean_face's_work_function_eV": {"r²SCAN": 5.71, "RPBE": 5.47, "PBEsol": 5.73}, "work_function_with_the_species_in_r²SCAN_eV": 5.29}, "lines": [{"line": "Cl 2p3/2", "atom": "Cl1", "which_is": "Cl in HCl, bonded to H, and to Ir of the surface", "atoms_like_it_with_itself": 1, "bond_lengths_ang": {"H": [1.31], "surface Ir": [2.54]}, "hydrogen_bonds": ["donated to O, 2.00 Å from the H"], "height_over_the_clean_face's_outermost_heavy_atom_ang": 1.3, "binding_energy_eV": {"r²SCAN": 200.17, "RPBE": 200.2, "PBEsol": 200.12}, "shifts": [{"from": "free HCl's Cl bonded to H", "eV": {"r²SCAN": -1.5, "RPBE": -1.72, "PBEsol": -1.54}, "initial-state_part_in_r²SCAN_eV": 2.0, "final-state_part_in_r²SCAN_eV": -3.5}], "in_r²SCAN": {"bader_charge_without_and_with_the_hole_e": [-0.28, 0.12], "species'_gain_of_bader_electrons_with_the_hole": 0.43, "correction_for_the_hole's_images_already_included_eV": -0.04}}, {"line": "Ir 4f7/2", "atom": "Ir2", "which_is": "surface Ir bonded to 9 Ir, and to Cl of the species", "atoms_like_it_with_itself": 1, "bond_lengths_ang": {"Ir": "2.71 to 2.73", "species Cl": [2.54]}, "height_over_the_clean_face's_outermost_heavy_atom_ang": -1.2, "binding_energy_eV": {"r²SCAN": 60.34, "RPBE": 60.34, "PBEsol": 60.36}, "shifts": [{"from": "the substrate's own line", "eV": {"r²SCAN": -0.47, "RPBE": -0.47, "PBEsol": -0.44}, "initial-state_part_in_r²SCAN_eV": -0.49, "final-state_part_in_r²SCAN_eV": 0.02}], "in_r²SCAN": {"bader_charge_without_and_with_the_hole_e": [0.03, -0.13], "correction_for_the_hole's_images_already_included_eV": 0.0}}], "agreement_of_the_functionals": {"shifts_whose_sign_they_agree_on": 2, "shifts_whose_sign_they_disagree_on": 0, "their_mean_span": "0.12 eV, or 13% of the shifts' mean size"}, "clean_face's_top_atoms'_binding_energies_in_r²SCAN_eV": ["Ir bonded to O and 9 Ir, 1.2 Å deep: 60.71", "Ir bonded to 9 Ir, 1.3 Å deep: 60.08", "Ir bonded to 12 Ir, 3.4 Å deep: 60.88"], "structure": {"about": "In Å, with z along the outward normal. The atoms with lines are numbered, and the rest of the species and the slab's nearest atoms follow.", "cell_ang": [[10.844, 0.0, 0.0], [-5.422, 9.391, 0.0], [0.0, 0.0, 20.0]], "atoms": ["Cl1 0.00 0.00 0.00", "Ir2 -0.17 -0.11 -2.53", "H 1.13 0.65 -0.04", "O 2.50 1.44 -1.28", "Ir -0.18 -1.67 -4.75", "Ir -1.52 0.67 -4.75", "Ir 1.18 0.67 -4.76", "Ir 2.55 -0.17 -2.54", "Ir 1.13 2.29 -2.54", "Ir -1.60 -2.43 -2.52", "Ir -2.90 -0.18 -2.52", "Ir 1.24 -2.44 -2.53", "Ir -1.48 2.29 -2.53", "O -0.18 -3.23 -1.32", "O -2.88 1.46 -1.32"]}, "run_times": ["the ground state of a slab in VASP, in PBEsol and then RPBE and then r²SCAN (70 atoms): 1,601 s on 16 vCPUs (AMD EPYC).", "a core hole of a slab in VASP, in PBEsol and then RPBE and then r²SCAN, 2 runs (70 atoms): 1,711 to 2,500 s each on 16 vCPUs (AMD EPYC, Intel Xeon)."]}